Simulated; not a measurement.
{"formula": "TlCuScBr6", "space_group": "C2", "property": "effective masses", "method": {"name": "r²SCAN+rVV10 without spin–orbit coupling or phonons, as the bare bands' conductivity masses, averaged over each edge's carriers at 300 K", "program": "The DFT code and BoltzTraP2 26.3.1"}, "notes": ["A carrier's mass is the harmonic mean over directions.", "The distance to the next band is the least at one k-point, among the states within 0.1 eV of the edge.", "Spin–orbit coupling on its heavy atoms can change the masses markedly.", "The moments are held in their order, which a real crystal may have lost at 300 K. Another order, even of nearly the same energy, can halve or double a heavy mass.", "The remaining notes are on the crystal's structure and ground state.", "r²SCAN binds monovalent Cu in halides too weakly against divalent Cu and the metal, by 0.3 to 0.5 eV for each Cu atom in our tests against measurement. So it makes the real CuCl, CuBr and CuI unstable, and halides with less Cu too stable.", "Without a U, the gap in r²SCAN+rVV10 of a compound with moments on an open d shell can be several times too narrow.", "r²SCAN+rVV10 can choose the wrong magnetic order, or give one to a crystal that really has none."], "caution": "Some of these results are doubtful; see the notes after them.", "values": {"electron_mass_mₑ": 12, "electron_masses_by_direction_mₑ": {"at 2° from [101]": 9.7, "along b": 10, "at 5° from [10−1]": 20}, "electron_density_of_states_mass_mₑ": 10, "effective_density_of_conduction_states_at_300_K_per_cm3": 8e+20, "distance_to_the_next_conduction_band_of_its_spin_eV": 2.26, "hole_mass_mₑ": 1.9, "hole_masses_by_direction_mₑ": {"at 6° from [10−1]": 0.96, "at 8° from [101]": 3.5, "along b": 4.1}, "hole_density_of_states_mass_mₑ": 2.8, "effective_density_of_valence_states_at_300_K_per_cm3": 1.2e+20, "distance_to_the_next_valence_band_of_its_spin_eV": 0.08}, "structure": {"cell": {"a": 6.643, "b": 12.031, "c": 6.94, "beta": 92.67}, "sites": [["Tl", "2a", 0, 0, 0], ["Cu", "2b", 0, 0.673, 0.5], ["Sc", "2b", 0, 0.3378, 0.5], ["Br", "4c", 0.1307, 0.4958, 0.2831], ["Br", "4c", 0.1832, 0.8047, 0.2641], ["Br", "4c", 0.1955, 0.1819, 0.2973]], "relaxed_in": "r²SCAN+rVV10", "starting_structure": "a calculated one from the Alexandria database"}, "ground_state": {"method": "r²SCAN+rVV10", "program": "dft", "energy_above_hull_meV_per_atom": 59, "magnetic_order": "antiferromagnetic"}, "notes_on_the_results": {"notes": ["The gap of these bands, 0.42 eV, is well under HSE06's, 1.39, but HSE06 can overstate the gaps of such compounds, so either may be the nearer.", "The magnetic cell is twice as large as the crystal's primitive cell. That folds the bands, so the next band can be the same one, brought from another wavevector.", "The remaining notes are on the crystal's structure and ground state.", "The crystal's relaxation began in space group P312 with 9 atoms in the primitive cell, and didn't keep that symmetry.", "Against the structure on which the magnetic orders were first compared, the lowest one's relaxation strains the crystal by up to 3.4% and shifts atoms by up to 0.13 Å."], "on_the_method": {"known_error": "We have no test on magnets or on bands as narrow as its electrons', whose masses depend strongly on the functional, and whose real carriers often hop as small polarons."}}, "run_times": {"this_property": ["r²SCAN+rVV10 single point with band energies, 5 runs (18 atoms, 224 k-points, spin-polarised): from 92 s (bands at 38 k-points) to 4.5 min (bands at 320 k-points) on 16 vCPUs (Intel Xeon), summing to 15 min.", "BoltzTraP2, band interpolation and Boltzmann transport (18 atoms, 8 bands, 474 irreducible k-points): 4 s on 4 vCPUs (AMD EPYC).", "Together these used 4.0 vCPU-hours."]}}